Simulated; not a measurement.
{"formula": "BaMgAgGa2", "space_group": "Imm2", "property": "Bader charges", "method": {"name": "r²SCAN, with Bader's analysis of the density", "program": "our DFT code", "known_error": "In our tests on over 100 crystals, our DFT code's and VASP's mean charges of an element differed by 0.01 e in the median, and by about 0.3 e at most, in perchlorates, where our DFT code's match a calculation with all the electrons."}, "notes": ["Sites are numbered by element in the order of the structure's list, and are given only where an element's atoms differ by 0.05 e or more.", "A Bader charge is not an oxidation state: in a salt it's usually smaller, and in an alloy it also counts how the atoms share the space.", "Our own script averages the atoms' charges, and gives any maximum of the density on a bond between two like atoms of a non-metal or metalloid to those atoms.", "Electrons between the atoms, as in an electride, count as an atom's unless the density has a maximum there."], "values": {"mean_charges_e": {"Ba": 1.22, "Mg": 1.42, "Ag": -1.09, "Ga": -0.77}, "charges_of_unlike_sites_e": {"Ga1": -1.09, "Ga2": -0.45}, "mean_basin_volumes_Å3": {"Ba": 27.5, "Mg": 8.3, "Ag": 30.5, "Ga": 27.2}}, "structure": {"cell": {"a": 4.444, "b": 4.63, "c": 11.729}, "sites": [["Ba", "2a", 0, 0, 0], ["Mg", "2b", 0, 0.5, 0.2559], ["Ag", "2a", 0, 0, 0.617], ["Ga", "2a", 0, 0, 0.3818], ["Ga", "2b", 0, 0.5, 0.7532]], "relaxed_in": "r²SCAN", "starting_structure": "a calculated one from the Alexandria database"}, "ground_state": {"method": "r²SCAN", "program": "our DFT code", "energy_above_hull_meV_per_atom": 66, "magnetic_order": "none"}, "run_times": {"this_property": ["Our DFT code, r²SCAN single point with Bader charges (5 atoms, 864 k-points): 36 s on 4 vCPUs (AMD EPYC)."]}}